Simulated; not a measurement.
{"formula": "ScHfAu2Ga2", "space_group": "P-6m2", "property": "Bader charges", "method": {"name": "r²SCAN, with Bader's analysis of the density", "program": "our DFT code", "known_error": "In our tests on over 100 crystals, our DFT code's and VASP's mean charges of an element differed by 0.01 e in the median, and by about 0.3 e at most, in perchlorates, where our DFT code's match a calculation with all the electrons."}, "notes": ["A Bader charge is not an oxidation state: in a salt it's usually smaller, and in an alloy it also counts how the atoms share the space.", "Our own script averages the atoms' charges, and gives any maximum of the density on a bond between two like atoms of a non-metal or metalloid to those atoms.", "Electrons between the atoms, as in an electride, count as an atom's unless the density has a maximum there.", "The values leave out spin–orbit coupling."], "structure": {"cell": {"a": 4.371, "c": 6.578}, "sites": [["Sc", "1a", 0, 0, 0], ["Hf", "1b", 0, 0, 0.5], ["Au", "2h", "1/3", "2/3", 0.2296], ["Ga", "2i", "2/3", "1/3", 0.2891]], "relaxed_in": "r²SCAN", "starting_structure": "a calculated one from the Open Quantum Materials Database"}, "values": {"mean_charges_e": {"Sc": 1.65, "Hf": 1.59, "Au": -1.45, "Ga": -0.17}, "mean_basin_volumes_Å3": {"Sc": 11.2, "Hf": 14.9, "Au": 24.7, "Ga": 16.6}}, "ground_state": {"method": "r²SCAN", "program": "our DFT code", "energy_above_hull_meV_per_atom": 20, "magnetic_order": "none"}, "run_times": {"this_property": ["Our DFT code, r²SCAN single point with Bader charges (6 atoms, 968 k-points): 27 s on 4 vCPUs (AMD EPYC)."]}}